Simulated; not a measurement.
{"series": "Si3H8* + Cl* → SiH3SiH2SiH2* + HCl* on NbSi₂(10-12)", "what_changes": "the layer that covers the face", "about": "These values are gathered from the members' own records, and the series may have further members that aren't given here. A pair of members is compared in the methods that have both. The methods disagree on it if two put it in opposite orders, each by more than any stated margin, and it's otherwise too close to tell if one is within that margin. Signs are counted likewise. A percentage is null where the mean size is within the margin. Agreement between methods doesn't show that they're right.", "quantities": [{"quantity": "the top above the reactants, in eV", "methods_and_checks": ["Plane-wave PAW DFT. rev-vdW-DF2 made the structures and vibrations, from starts that learned potentials proposed, and r²SCAN+rVV10, optB88-vdW and RPBE are single points on those structures. optB88-vdW is close kin to rev-vdW-DF2, so their agreement shows little. RPBE has no dispersion, so it binds large fragments too weakly, to the slab and to each other. A star marks what is adsorbed. Energies are electronic, with no zero-point energy unless they say so. PET-MAD ran with D3 dispersion. A covered cell keeps its whole layer, and no barrier to getting through that is counted. Against 15 barriers of small molecules on Ru, Rh, Ir and NiAl, derived from measurements (three are those of functionals that match molecular beams, one of them RPBE), the mean absolute error was 0.41 eV (46% of the mean size) in rev-vdW-DF2, 0.50 (55%) in r²SCAN+rVV10, 0.35 (39%) in optB88-vdW and 0.16 (18%) in RPBE. On average rev-vdW-DF2 put the 7 from the gas 0.56 eV (77%) too low, the 5 splittings on the surface 0.29 eV (31%) too low and the 3 recombinations 0.28 eV (22%) too high. In rev-vdW-DF2, 29 differences between them of over 0.2 eV (0.87 on average) were 58% off, and 86% had the right sign. So rev-vdW-DF2 missed our pass mark (0.2 eV and 25%, with differences under 50% off and 85% right in sign). RPBE met it. Trends between faces are barely tested. No measured case had a halogen, a precursor or a large ligand, or was on Mo or a silicide. That check is of clean faces. Among spectators only two values were checked, water's binding among O on Ru and CO's barrier to burning among O on Rh (with 0.44 of a layer, against the measured 0.5), and the mean absolute error was 0.18 eV (20% of the mean size) in rev-vdW-DF2, 0.33 (37%) in r²SCAN+rVV10, 0.18 (21%) in optB88-vdW and 0.27 (30%) in RPBE. These are too few for a pass."], "members": [{"member": "none", "r²SCAN+rVV10": 2.16, "optB88-vdW": 1.73, "RPBE": 1.83}, {"member": "Cl*, 14 in the cell, or 9.1 a nm²", "note": "Its own record lists doubts. ", "rev-vdW-DF2": 2.36, "r²SCAN+rVV10": 2.68, "optB88-vdW": 2.64, "RPBE": 3.34}]}]}